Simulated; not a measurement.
{"formula": "Ge5As2Te8", "space_group": "P-3m1", "property": "Seebeck coefficient against doping and temperature", "of": {"carriers": "holes"}, "method": {"name": "Boltzmann equation at a constant relaxation time, on HSE06's bands with spin–orbit coupling, as our own script fitted them to its levels and r²SCAN's", "program": "The DFT code and BoltzTraP2 26.3.1", "known_error": "In our tests on five undoped semimetals at 300 K, it had the wrong sign in two, and missed the measured coefficients by 8 to 79 μV/K, while it gave another, Fe₂VAl, a false gap of about 1 eV. In later tests with the DFT code on ScAs and WSi₂, whose bands overlap by over 1 eV, it had the right signs, and missed their small coefficients by up to 7 μV/K. In our tests on 16 doped crystals with gaps under 1 eV in r²SCAN, it missed 66 measured coefficients by 20 μV/K in the median, and nine in ten by under 70. Our checks add no k-points between the lines that a note describes, so a value can occasionally be off by several times what they show, above all where many bands cross near an edge, as in a supercell."}, "notes": ["The undoped values hang on the gap, and the coefficient above all on the assumption that electrons and holes have the same relaxation time.", "Each mass is that of one parabolic band with as many holes and the same conductivity or Seebeck coefficient. Those are of the holes alone, and count the undoped crystal's own among them.", "While one sign of carrier conducts, the coefficient depends on how the relaxation time changes with energy, and not on its length. The second set of values has scattering in proportion to the density of states, which in doped crystals missed measurements by more, nearly always falling short, and sometimes had the wrong sign.", "The highest power factor is sought among the dopings of 10¹⁷ to 10²¹ per cm³ that give the coefficient the carriers' own sign, and leave the Fermi level within 0.5 eV of the gap.", "Doping only moves the Fermi level in the static crystal's bands, which is crude at 10²¹ per cm³. Phonon drag and polarons are left out, and whether the crystal can be so doped or so heated isn't calculated."], "caution": "Some of these results are doubtful; see the notes after them.", "values": {"net_doping_per_cm3": [1e+18, 1e+19, 1e+20, 1e+21], "seebeck_coefficient_microvolt_per_K": {"300 K": [227, 106, null, 29], "600 K": [154, 222, 180, 60], "900 K": [115, 152, 213, null]}, "seebeck_coefficient_with_scattering_by_density_of_states_microvolt_per_K": {"300 K": [202, 56, -43, -3], "600 K": [152, 110, -20, null], "900 K": [102, 99, 36, null]}, "seebeck_coefficient_by_axis_microvolt_per_K": {"a": {"300 K": [226, 101, 101, 24], "600 K": [136, 203, 166, 53], "900 K": [92, 128, 198, 81]}, "c": {"300 K": [null, null, null, null], "600 K": [null, null, null, null], "900 K": [null, null, null, null]}}, "conductivity_over_relaxation_time_1e18_per_ohm_m_s": {"300 K": [0.3, 2.2, 15, null], "600 K": [1.3, 2.1, 12, null], "900 K": [null, null, null, null]}, "conductivity_over_relaxation_time_by_axis_1e18_per_ohm_m_s": {"a": {"300 K": [0.45, 3.3, 20, 83], "600 K": [1.8, 2.9, 15, 72], "900 K": [4.7, 5.1, 12, 62]}, "c": {"300 K": [null, null, null, null], "600 K": [null, null, null, null], "900 K": [null, null, null, null]}}, "undoped_seebeck_coefficient_microvolt_per_K": {"300 K": 186, "600 K": 137, "900 K": 111}, "undoped_seebeck_coefficient_with_scattering_by_density_of_states_microvolt_per_K": {"300 K": 269, "600 K": 156, "900 K": 102}, "undoped_seebeck_coefficient_by_axis_microvolt_per_K": {"a": {"300 K": 186, "600 K": 119, "900 K": 87}, "c": {"300 K": null, "600 K": null, "900 K": null}}, "undoped_conductivity_over_relaxation_time_1e18_per_ohm_m_s": {"300 K": 0.13, "600 K": 1.2, "900 K": null}, "undoped_conductivity_over_relaxation_time_by_axis_1e18_per_ohm_m_s": {"a": {"300 K": 0.19, "600 K": 1.7, "900 K": 4.7}, "c": {"300 K": null, "600 K": null, "900 K": null}}, "undoped_carriers_of_each_sign_per_cm3": {"300 K": 4.2e+17, "600 K": 5.2e+18, "900 K": 2.3e+19}, "fermi_level_below_the_valence_band_top_eV": {"300 K": [0.0, 0.09, 0.23, 0.39], "600 K": [-0.01, 0.04, 0.18, 0.38], "900 K": [-0.01, 0.0, 0.12, 0.35]}, "conductivity_mass_in_electron_masses": {"300 K": [0.11, 0.13, 0.18, null], "600 K": [0.16, 0.17, 0.23, null], "900 K": [null, null, null, null]}, "seebeck_mass_in_electron_masses": {"300 K": [0.16, 0.18, null, 0.97], "600 K": [0.37, 0.42, 0.87, 1.0], "900 K": [0.74, 0.76, 0.91, null]}, "highest_power_factor_over_relaxation_time_1e10_W_per_m_K2_s": {"300 K": null, "600 K": null, "900 K": null}, "doping_at_that_power_factor_per_cm3": {"300 K": null, "600 K": null, "900 K": null}, "seebeck_coefficient_at_that_power_factor_microvolt_per_K": {"300 K": null, "600 K": null, "900 K": null}, "with_a_coefficient_of_at_least_100_microvolt_per_K": {"highest_power_factor_over_relaxation_time_1e10_W_per_m_K2_s": {"300 K": null}, "doping_at_that_power_factor_per_cm3": {"300 K": null}, "seebeck_coefficient_at_that_power_factor_microvolt_per_K": {"300 K": null}}, "gap_of_these_bands_eV": 0.14}, "structure": {"cell": {"a": 4.149, "c": 27.005}, "sites": [["Ge", "1a", 0, 0, 0], ["Ge", "2d", "1/3", "2/3", 0.1286], ["Ge", "2d", "1/3", "2/3", 0.7424], ["As", "2c", 0, 0, 0.3884], ["Te", "2c", 0, 0, 0.1922], ["Te", "2d", "1/3", "2/3", 0.3201], ["Te", "2d", "1/3", "2/3", 0.5552], ["Te", "2d", "1/3", "2/3", 0.9359]], "relaxed_in": "r²SCAN+rVV10", "starting_structure": "a calculated one from the Materials Project"}, "ground_state": {"method": "r²SCAN+rVV10", "program": "dft", "energy_above_hull_meV_per_atom": 37, "magnetic_order": "none"}, "notes_on_the_results": {"notes": ["The bands are r²SCAN's, corrected by a fit to HSE06's own levels at 46 k-points. Near the edges the fit misses a point that is left out of it by about 8 meV, on average.", "The bands have a gap of 0.14 eV, against a gap of 0.02 eV in r²SCAN with spin–orbit coupling. A narrow gap or an overlap can change much with the method, and these results with it. HSE06 was made self-consistent on a thin k-mesh, which can widen a narrow gap by about 0.05 eV.", "The sums count the calculated bands' states within 1.2 eV of the band edges, with BoltzTraP2's limit on the Fermi function's argument (fd._FD_XMAX) set to 60. For the second set, our script finds the mean squared velocity at each energy in bins of 0.005 meV, on up to eight randomly shifted k-meshes.", "BoltzTraP2 interpolated the bands from 942 k-points that symmetry leaves distinct, and misses further points near the edges by about 6 meV. The crystal's lattice planes lie up to 27.0 Å apart, so each k-point near a band edge was put on a line of 16 across the zone, at right angles to those planes. As a check, the sums were repeated with lines of half as many, and with a Fourier series that is smoother from one line to the next, and on a coarser mesh of the interpolated bands, each time with other random shifts. That changes the given tables of Seebeck coefficients and conductivities by 5% or less, with a coefficient's size taken as at least 86 μV/K and at most 500. Any that it changes by over 5%, or doesn't give, is null, as is an axis's coefficient wherever its conductivity is. So is any mass or power factor that rests on one, or itself changes by over 10%, or whose best doping isn't settled. The values along an axis are null wherever it conducts under 2% as well as the best, since the fit's errors of a few meV can exceed the bands' own dispersion along it.", "If the real crystal has a gap, even HSE06 may leave it too narrow or closed, since the structure was relaxed without one, which can move the bonds that set it.", "The undoped crystal's own electrons and holes change the coefficient by 10 μV/K or more up to 10¹⁸ per cm³ at 300 K, up to 10¹⁹ at 600 K and up to 10²⁰ at 900 K, and the second set's often at heavier doping and lower temperature too. Those values hang on the gap, and on giving electrons and holes the same relaxation time.", "The values without an axis are for grains of all orientations side by side. It can conduct under 5% as well along c as it does at best, so the coefficient there is of little use, and a few carriers of the other sign can set it.", "The remaining notes are on the crystal's structure and ground state.", "Learned potentials relaxed some other structures of this formula and put them higher, and DFT didn't calculate them, so one may still be lower.", "The ground state's bands, in r²SCAN+rVV10, touch or overlap only slightly, and that functional can close a real gap."]}, "run_times": {"this_property": ["r²SCAN single point, 2 runs (15 atoms): 10 s (36 k-points) and 19 s (144 k-points) on 4 vCPUs (AMD EPYC).", "r²SCAN single point with band energies, 5 runs (15 atoms, 144 k-points): from 10 s (bands at 35 k-points) to 29 s (bands at 236 k-points) on 16 vCPUs (AMD EPYC), summing to 72 s.", "r²SCAN single point with band energies (15 atoms, 144 k-points, bands at 12 k-points): 22 s on 4 vCPUs (AMD EPYC).", "r²SCAN+SOC single point with band energies, 19 runs (15 atoms, 98 k-points): from 17 s (bands at 4 k-points) to 5.8 min (bands at 64 k-points) on 16 vCPUs, summing to 33 min.", "Gaussian-process model of a hybrid's correction to the bands, 4 runs: 1 to 2 s each on 4 vCPUs (Intel Xeon), summing to 6 s.", "HSE06+SOC single point with band energies, 7 runs (15 atoms, 16 k-points, bands at 6 k-points, light settings): 99 s to 2.6 min each on 32 vCPUs (AMD EPYC), summing to 15 min.", "BoltzTraP2, band interpolation and Boltzmann transport, 4 runs (15 atoms, 15 bands): from 34 s (478 irreducible k-points) to 1.9 min (942 irreducible k-points) on 4 vCPUs (AMD EPYC), summing to 5.5 min.", "Together these used 17 vCPU-hours."]}}